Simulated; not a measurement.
{"formula": "SrSb2", "space_group": "P2_1/m", "property": "vacancy", "of": {"defect": "Sb vacancy", "site": ["Sb", "2e", 0.4372, 0.25, 0.8908], "charge": 0}, "method": {"name": "r²SCAN+rVV10 supercell, relaxed in a fixed cell", "program": "dft", "known_error": "In 25 pure metals the vacancy's energy was 0.3 eV from the measured one on average and up to 1.1 eV off; no alloy or metallic compound was checked, and of magnetic compounds only two oxides, whose O vacancies were 0.3 and 0.9 eV too high."}, "notes": ["It is in a supercell of 72 atoms that repeats every 14.1 Å.", "In the compound the chemical potential of Sb is at most its element's, and wherever it is lower, the vacancy costs less by as much.", "An element's sites are numbered in the order in which the structure lists them.", "The values leave out spin–orbit coupling."], "caution": "The crystal's structure or ground state is in some doubt; see the notes after the results.", "values": {"formation_energy_with_its_atom_put_in_its_element_eV": 0.39, "the_same_with_no_atom_moved_eV": 1.15, "element_as": "rhombohedral Sb (space group R-3m)", "change_of_net_moment_muB": 0.0}, "structure": {"cell": {"a": 4.907, "b": 4.296, "c": 9.225, "beta": 100.89}, "sites": [["Sr", "2e", 0.1014, 0.25, 0.2143], ["Sb", "2e", 0.4372, 0.25, 0.8908], ["Sb", "2e", 0.6883, 0.25, 0.4808]], "relaxed_in": "r²SCAN+rVV10", "starting_structure": "a calculated one from the Materials Project"}, "ground_state": {"method": "r²SCAN+rVV10", "program": "dft", "energy_above_hull_meV_per_atom": 0, "magnetic_order": "none"}, "notes_on_the_results": {"notes": ["Of the sites that DFT relaxed, the cheapest is Sb1.", "Relaxing moves the nearest atoms: 2 Sb by 0.44 Å inwards on average; 4 Sr by 0.03 Å inwards on average. The distances that shorten by 0.4 Å or more, to under 3.6 Å, are 2 Sb–Sr from 3.98 to 3.50 Å.", "The vacancy is set against the supercell relaxed without it, which lies 0.05 eV above the undistorted crystal. A learned potential (PET-OMat) gave DFT its first guesses, and found no other low minimum by pushing the atoms around this vacancy. From the undistorted crystal, DFT reached the same energy. Also relaxed: Sb2, 0.87 eV higher (its largest move is Sb's 0.62 Å and its tightest new contact is Sb–Sb at 3.41 Å).", "The remaining notes are on the crystal's structure and ground state.", "Learned potentials relaxed some other structures of this formula and put them higher, and DFT didn't calculate them, so one may still be lower.", "The ground state's bands, in r²SCAN+rVV10, touch or overlap only slightly, and that functional can close a real gap."]}, "run_times": {"this_property": ["The learned potential PET-OMat, relaxations of a supercell with a vacancy (71 atoms, 2 defect positions): 59 s on 16 vCPUs (AMD EPYC).", "r²SCAN+rVV10 relaxation in a fixed cell, 5 runs (4 k-points): from 6.6 min (72 atoms, 4 steps) to 11 min (71 atoms, 8 steps) on 16 vCPUs, summing to 41 min.", "r²SCAN+rVV10 single point, 12 runs: from 68 s (71 atoms, 4 k-points) to 9.7 min (71 atoms, 4 k-points, spin-polarised) on 16 vCPUs, summing to 58 min.", "r²SCAN+rVV10 single point, 2 runs (6 atoms): 10 s (48 k-points) and 22 s (288 k-points) on 4 vCPUs (Intel Xeon).", "Together these used 27 vCPU-hours.", "Its runs, timed or not, include those on the perfect crystal, but not any shared ones behind its element's energy."]}}